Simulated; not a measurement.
{"reaction": "WBr6 + H2 → WHBr5 + HBr", "what": "Exchange of Br in tungsten hexabromide with H2, in the gas", "about": "Each species is calculated as one uncharged molecule in vacuum, in its lowest form found, whatever its form in a real solid, liquid or vapour. Molecules are chosen to fill series, and some have never been made.", "series": ["Exchange of X in WX6 with H2, in the gas", "Exchange of Br in WBr6 with a co-reactant, in the gas"], "method": {"program": "The DFT code, in Gaussian basis sets, with all electrons and scalar relativity (X2C).", "structures": "Shapes, conformers and spins were searched with the learned potential OrbMol-v2. The lowest few of each spin were then relaxed in PBE0-D3(BJ), which also gave the harmonic vibrations. That used x2c-TZVPPall on C and H, and the energies' basis on other atoms.", "energies": "Single points on those structures, each with a search for lower electronic states, in x2c-TZVPPall (quadruple zeta from K on) with added diffuse functions, and with no counterpoise correction. Open shells are unrestricted, and so is a singlet where that lowers it. Each species has the spin that is lowest in ωB97M-V, which is the main method. ωB97M(2) is a double hybrid.", "CCSD(T)": "On restricted Hartree–Fock orbitals, in x2c-TZVPPall, plus MP2's change on going to x2c-QZVPPall with added diffuse functions. Hf to Hg instead have cc-pwCVTZ-PP and cc-pwCVQZ-PP, with core potentials. The valence is correlated, with any shells just under it, and the rest is frozen. It isn't extrapolated to a complete basis.", "thermal_terms": "An ideal gas at 1 bar, of rigid rotors with PBE0-D3(BJ)'s unscaled harmonic vibrations. The entropy of modes under about 100 cm⁻¹ is damped by Grimme's formula. Only one conformer counts, so entropies and free energies of floppy molecules are rough. All the methods share these terms, and the spin–orbit shift.", "charges_and_bond_orders": "Intrinsic charges and spin populations come from the DFT code's own form of intrinsic atomic orbitals, and bond orders are Wiberg–Mayer indices in similar orbitals.", "spin_orbit_coupling": "Its shift is that of self-consistent two-component PBE0, in a triple-zeta basis with spin–orbit core potentials on heavy atoms. A light degenerate radical has its first-order lowering instead, and a free F, Cl or Br atom has its hydride's shift plus that lowering (an atom's from the DFT code's built-in PBE atom)."}, "check_against_measurements": "This reaction counts as unchecked, as the check had too few cases like it. On 30 measured exchange enthalpies (nearly all the mean, per ligand, of replacing all of a centre's halides, methyls or hydrides with HF or water), ωB97M-V is off by a mean of 5 kJ/mol (11%), and passes the marks that were set beforehand.", "check_of_the_search": "Of 139 random reactions that were searched again, with 2.5 times the effort and other random starts, 0 of 263 species and 2 of 32 saddles came out over 4 kJ/mol lower. The largest fall in a barrier was 41 kJ/mol (13%). The reaction enthalpies moved by a mean of 0.1 kJ/mol (0.04%). That leaves out 1 whose repeat hadn't ended.", "products_less_reactants": {"enthalpy_at_298_K_kJ_per_mol": {"ωB97M-V": 28.4, "PBE0-D3(BJ)": 53.4, "r²SCAN-D4": 74.9, "ωB97M(2)": 53.1, "CCSD(T)": 46.5}, "agreement": "The 5 values agree on its sign. They span 47 kJ/mol, or 164% of ωB97M-V's.", "its_parts_kJ_per_mol": {"ωB97M-V electronic energy": 24.5, "spin–orbit shift": -1.2, "PBE0-D3(BJ) zero-point energy": 9.9, "heating to 298 K": -4.8}, "PBE0-D3(BJ)_entropy_at_298_K_J_per_mol_K": 67, "ωB97M-V_Gibbs_energy_at_1_bar_kJ_per_mol": {"298 K": 8, "500 K": -5, "700 K": -18}, "D3(BJ)_dispersion's_part_of_PBE0's_value_kJ_per_mol": 11.4}, "barrier": {"path": "One step, in the reactant's spin, in which one molecule of the co-reactant binds to the centre, and passes a hydrogen to the leaving ligand's donor atom. No other mechanism was searched, and one may be faster.", "search": "It's the lowest found in 16 tries with the learned potential OrbMol-v2, refined in ωB97M-V. It was followed downhill to both sides in ωB97M-V too. ", "check_against_measurements": "This kind of step is unchecked, as the check had no such case. A check on 9 measured activation energies (of β-hydride elimination from alkyls of B, Al and Ga, and of the decay of SiH4, Si2H6 and GeH4) missed its marks, as only 5 gave a saddle in PBE0. With ωB97M-V added for such saddles, 9 of the same cases give one, and ωB97M-V is off by a mean of 10 kJ/mol (6.3%), and most on Si2H6, whose saddle lies under its products. Its changes between like molecules are 83% off, and too few are clear for a verdict.", "notes": ["PBE0-D3(BJ) gave no saddle here that could be followed down to both sides, so for this barrier the structures and vibrations of the saddle and the reactants are ωB97M-V's."], "from_the_separate_reactants_to_the_saddle_without_tunnelling": {"enthalpy_at_298_K_kJ_per_mol": {"ωB97M-V": 85.0, "PBE0-D3(BJ)": 87.3, "r²SCAN-D4": 104.9, "ωB97M(2)": 89.5, "CCSD(T)": 88.8}, "agreement": "The 5 values agree on its sign. They span 20 kJ/mol, or 23% of ωB97M-V's.", "its_parts_kJ_per_mol": {"ωB97M-V electronic energy": 80.1, "spin–orbit shift": 0.5, "ωB97M-V zero-point energy": 14.0, "heating to 298 K": -9.5}, "ωB97M-V_entropy_at_298_K_J_per_mol_K": -112, "ωB97M-V_Gibbs_energy_at_1_bar_kJ_per_mol": {"298 K": 118, "500 K": 141, "700 K": 165}, "D3(BJ)_dispersion's_part_of_PBE0's_value_kJ_per_mol": -4.1}, "saddle_in_ωB97M-V_with_PBE0's_charges_and_orders": {"imaginary_wavenumber_cm⁻¹": 85, "breaking": [{"bond": "H–H", "length_Å": 0.927, "order": 0.39}, {"bond": "W–Br", "length_Å": 2.779, "order": 0.53}], "forming": [{"bond": "Br–H", "length_Å": 1.813, "order": 0.31}, {"bond": "W–H", "length_Å": 1.809, "order": 0.35}], "moving_hydrogen's_intrinsic_charge_e": 0.1, "centre's_intrinsic_charge_e": 0.99, "atoms_Å": "W 0.000 0.000 0.000; Br -1.753 -1.665 -0.357; Br 1.654 -1.072 -1.376; Br 1.976 1.311 1.131; Br -1.456 1.741 0.791; Br 0.306 -1.245 2.060; Br -1.048 0.741 -2.465; H 0.852 1.453 -0.660; H 0.263 1.344 -1.367"}}, "rates": {"method": "Transition-state theory for this one path, with no tunnelling or recrossing, for a free precursor molecule in 100 Pa of the co-reactant. It's capped where the step or its reverse would outrun the collisions of hard spheres 5 Å across. It's the forward rate alone, in the high-pressure limit, so a small molecule at a reactor's pressure can be far slower, and a surface far faster. The rates aren't checked against measurements, and an error of 10 kJ/mol changes one 8-fold at 300 °C. The methods share their entropies, whose error can be tenfold too, and isn't in the spread.", "200 °C": {"log10_of_the_rate_per_s": {"ωB97M-V": -5.3, "PBE0-D3(BJ)": -5.5, "r²SCAN-D4": -7.5, "ωB97M(2)": -5.8, "CCSD(T)": -5.7}, "spread_across_methods_in_powers_of_ten": 2.2, "in_ωB97M-V": {"set_by": "the saddle", "ΔH_kJ_per_mol": 82, "log10_of_the_prefactor_of_exp(−ΔH/RT)_per_s": 3.7}}, "300 °C": {"log10_of_the_rate_per_s": {"ωB97M-V": -3.6, "PBE0-D3(BJ)": -3.8, "r²SCAN-D4": -5.4, "ωB97M(2)": -4.0, "CCSD(T)": -3.9}, "spread_across_methods_in_powers_of_ten": 1.8, "in_ωB97M-V": {"set_by": "the saddle", "ΔH_kJ_per_mol": 80, "log10_of_the_prefactor_of_exp(−ΔH/RT)_per_s": 3.7}}, "400 °C": {"log10_of_the_rate_per_s": {"ωB97M-V": -2.4, "PBE0-D3(BJ)": -2.6, "r²SCAN-D4": -4.0, "ωB97M(2)": -2.8, "CCSD(T)": -2.7}, "spread_across_methods_in_powers_of_ten": 1.5, "in_ωB97M-V": {"set_by": "the saddle", "ΔH_kJ_per_mol": 80, "log10_of_the_prefactor_of_exp(−ΔH/RT)_per_s": 3.8}}}, "species": [{"species": "WBr6", "name": "tungsten hexabromide", "formula": "Br6W", "spin": "singlet", "starts_relaxed": {"by the learned potential": 16, "by DFT, until clearly higher": 3}, "in_PBE0-D3(BJ)": {"bonds_to_the_centre": [{"ligand": "Br", "count": 6, "distances_Å": {"W–Br": 2.445}, "bond_order": 0.96, "relaxed_force_constant_N_per_m": 169, "ligand's_intrinsic_charge_e": -0.18}], "angles_degrees": {"Br–W–Br": [90, 180]}, "centre's_charge_e": {"intrinsic": 1.11, "Bader": 2.21}, "dipole_moment_D": 0.0, "highest_filled_level_eV": -8.17, "orbital_gap_eV": 3.1, "zero_point_energy_kJ_per_mol": 13.4, "entropy_at_298_K_J_per_mol_K": 474, "strongest_harmonic_infrared_bands_[cm⁻¹,km/mol]": [[114, 36], [249, 329]], "atoms_Å": "W 0.000 0.000 0.000; Br -1.670 -1.709 -0.521; Br 1.632 -1.170 -1.395; Br 1.670 1.708 0.521; Br -1.632 1.170 1.396; Br 0.726 -1.301 1.939; Br -0.726 1.301 -1.940"}}, {"species": "H2", "name": "hydrogen", "formula": "H2", "smiles": "[H][H]", "spin": "singlet"}, {"species": "WHBr5", "name": "pentabromohydridotungsten", "formula": "HBr5W", "spin": "singlet", "starts_relaxed": {"by the learned potential": 16, "by DFT, until clearly higher": 3}, "in_PBE0-D3(BJ)": {"bonds_to_the_centre": [{"ligand": "H", "count": 1, "distances_Å": {"W–H": 1.65}, "bond_order": 0.74, "relaxed_force_constant_N_per_m": 269, "ligand's_intrinsic_charge_e": -0.03}, {"ligand": "Br", "count": 2, "distances_Å": {"W–Br": 2.426}, "bond_order": 0.98, "relaxed_force_constant_N_per_m": 147, "ligand's_intrinsic_charge_e": -0.2}, {"ligand": "Br", "count": 1, "distances_Å": {"W–Br": 2.439}, "bond_order": 0.92, "relaxed_force_constant_N_per_m": 180, "ligand's_intrinsic_charge_e": -0.24}, {"ligand": "Br", "count": 1, "distances_Å": {"W–Br": 2.514}, "bond_order": 0.85, "relaxed_force_constant_N_per_m": 60, "ligand's_intrinsic_charge_e": -0.26}, {"ligand": "Br", "count": 1, "distances_Å": {"W–Br": 2.389}, "bond_order": 1.11, "relaxed_force_constant_N_per_m": 209, "ligand's_intrinsic_charge_e": -0.11}], "angles_degrees": {"Br–W–Br": [81, 86, 87, 91, 99, 105, 126, 134, 163], "Br–W–H": [64, 72, 74, 128, 139]}, "centre's_charge_e": {"intrinsic": 1.0, "Bader": 2.02}, "dipole_moment_D": 1.17, "highest_filled_level_eV": -7.6, "orbital_gap_eV": 3.0, "zero_point_energy_kJ_per_mol": 33.8, "entropy_at_298_K_J_per_mol_K": 473, "strongest_harmonic_infrared_bands_[cm⁻¹,km/mol]": [[232, 42], [251, 15], [265, 58], [274, 58], [787, 32]], "atoms_Å": "W 0.000 0.000 0.000; H -1.182 -0.031 1.151; Br 0.264 0.514 -2.356; Br 0.138 -2.193 1.014; Br 2.415 0.115 0.325; Br -2.289 -0.648 -0.813; Br -0.250 2.215 0.859"}}, {"species": "HBr", "name": "hydrogen bromide", "formula": "HBr", "smiles": "Br", "spin": "singlet"}], "run_times": ["search over shapes, conformers and spins, with the learned potential OrbMol-v2, 4 runs (2 to 7 atoms): 10 to 33 s each on 4 vCPUs (AMD EPYC).", "PBE0-D3(BJ) relaxations and vibrations, in the DFT code, 2 runs (7 atoms): 871 to 1,595 s each on 8 vCPUs (AMD EPYC).", "single points in four functionals, with PBE0's charges and bond orders, in the DFT code, 4 runs (7 to 9 atoms): 180 to 511 s each on 8 vCPUs (AMD EPYC).", "PBE0-D3(BJ) relaxations and vibrations, in the DFT code, 2 runs (2 atoms): 3 to 6 s each on 4 vCPUs (AMD EPYC).", "single points in four functionals, with PBE0's charges and bond orders, in the DFT code, 3 runs (2 atoms): 7 to 10 s each on 4 vCPUs (AMD EPYC).", "PBE0 single points without and with spin–orbit coupling, in the DFT code, 4 runs (7 to 9 atoms): 19 to 63 s each on 8 vCPUs (AMD EPYC, Intel Xeon).", "CCSD(T) in a triple-zeta basis, and MP2 in a quadruple-zeta one, in the DFT code, 3 runs (7 to 9 atoms): 25 to 29 s each on one H200.", "PBE0 single points without and with spin–orbit coupling, in the DFT code, 3 runs (2 atoms): 3 s each on 4 vCPUs (AMD EPYC).", "CCSD(T) in a triple-zeta basis, and MP2 in a quadruple-zeta one, in the DFT code, 3 runs (2 atoms): 3 s each on 4 vCPUs (AMD EPYC).", "CCSD(T) in a triple-zeta basis, and MP2 in a quadruple-zeta one, in the DFT code (7 atoms): 481 s on 16 vCPUs (AMD EPYC).", "search for the saddle point, with the learned potential OrbMol-v2 (9 atoms): 98 s on 4 vCPUs (AMD EPYC).", "PBE0-D3(BJ) saddle search and vibrations, in the DFT code (9 atoms): 749 s on 8 vCPUs (Intel Xeon).", "ωB97M-V saddle search, relaxations and vibrations, in the DFT code (9 atoms): 2,528 s on 16 vCPUs (AMD EPYC)."]}